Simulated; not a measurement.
{"formula": "C6H8N4O6S2", "space_group": "C2/c", "property": "Bader charges", "method": {"name": "r²SCAN+rVV10, with Bader's analysis of the density", "program": "our DFT code", "known_error": "In our tests on over 100 crystals, our DFT code's and VASP's mean charges of an element differed by 0.01 e in the median, and by about 0.3 e at most, in perchlorates, where our DFT code's match a calculation with all the electrons."}, "notes": ["Sites are numbered by element in the order of the structure's list, and are given only where an element's atoms differ by 0.05 e or more.", "A Bader charge is not an oxidation state: in a salt it's usually smaller, and in an alloy it also counts how the atoms share the space.", "Our own script averages the atoms' charges, and gives any maximum of the density on a bond between two like atoms of a non-metal or metalloid to those atoms.", "The remaining notes are on the crystal's structure and ground state.", "In a crystal of molecules, the gap in r²SCAN+rVV10 was typically 35 to 45% narrower than by G₀W₀ in our tests."], "values": {"mean_charges_e": {"C": 0.34, "H": 0.38, "O": -1.39, "N": -0.84, "S": 3.29}, "charges_of_unlike_sites_e": {"C1": 0.07, "C2": 0.48, "C3": 0.48, "H1": 0.58, "H2": 0.19, "H3": 0.2, "H4": 0.57}, "mean_basin_volumes_Å3": {"C": 9.8, "H": 3.6, "O": 16.9, "N": 12.0, "S": 5.4}}, "structure": {"cell": {"a": 7.566, "b": 10.274, "c": 13.113, "beta": 98.82}, "sites": [["C", "8f", 0.0189, 0.062, 0.4782], ["C", "8f", 0.0185, 0.1855, 0.9862], ["C", "8f", 0.0997, 0.0833, 0.3909], ["H", "8f", 0.0309, 0.3736, 0.4506], ["H", "8f", 0.0798, 0.216, 0.9209], ["H", "8f", 0.1505, 0.0163, 0.3388], ["H", "8f", 0.1632, 0.2642, 0.323], ["O", "8f", 0.0508, 0.4631, 0.9058], ["O", "8f", 0.2059, 0.3278, 0.7939], ["O", "8f", 0.217, 0.4336, 0.2819], ["N", "8f", 0.0373, 0.2731, 0.4508], ["N", "8f", 0.108, 0.2113, 0.3767], ["S", "8f", 0.1184, 0.4512, 0.8072]], "relaxed_in": "r²SCAN+rVV10", "starting_structure": "a measured one from the Crystallography Open Database"}, "ground_state": {"method": "r²SCAN+rVV10", "program": "our DFT code", "energy_above_hull_meV_per_atom": 217, "magnetic_order": "none"}, "run_times": {"this_property": ["Our DFT code, r²SCAN+rVV10 single point with Bader charges (52 atoms, 96 k-points): 36 s on 16 vCPUs (AMD EPYC)."]}}